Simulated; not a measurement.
{"step": "Ti(CH3CH(CH3)O)3* → Ti(CH3CH(CH3)O)2* + CH3CH(CH3)O*", "face": "γ-TiAl(110)", "about": "Part of a network of reactions for the thermal atomic layer deposition of TiAl on itself. The slab was cut from the crystal at rev-vdW-DF2's lattice (a = 2.808, c = 4.064 Å), and is 8.4 Å thick, with its lowest 57% of atoms held and Al outermost. Its indices are those of the usual four-atom cell, whose a is √2 times that one. In rev-vdW-DF2 it had the lowest surface energy, by only 1 to 3%, of 8 endings of 5 low-index faces that aren't polar, each in its smallest cell, at chemical potentials midway between those of the film's equilibria with its two neighbouring solids. In rev-vdW-DF2's tests of this slab with Cl, CO and an adatom, a finer k-mesh than the energies' moved an energy of adsorption by up to 0.02 eV (1.3%), a wider cell (where the site was the same) by 0.02 eV (1.4%), and more held layers by 0.09 eV (6.0%), where the percentages are of those energies' mean size. The film is taken to be this form of the crystal, though it may grow in another, or be amorphous. The clean slab has no moment in rev-vdW-DF2, but r²SCAN+rVV10 has a magnetic state that is 5 meV an atom lower, which isn't used.", "method": "Plane-wave PAW DFT in our DFT code. rev-vdW-DF2 made the structures and vibrations, from starts that learned potentials proposed, and r²SCAN+rVV10, optB88-vdW and RPBE are single points on those structures. optB88-vdW is close kin to rev-vdW-DF2, so their agreement shows little, and RPBE has no dispersion, so it binds large fragments too weakly. A star marks what is adsorbed. Each fragment is alone in its cell on a clean face, where a film that grows is crowded and rough. Energies are electronic, with no zero-point energy unless they say so. The slab is Al64Ti48, with its lowest 64 atoms held, in a cell of 1.83 nm² by 27.5 Å, with a dipole correction. Its k-mesh is 2×2 shifted for structures and 2×2 shifted for energies, which are extrapolated from a Gaussian smearing of 0.2 eV. Each energy had a search for lower electronic states. rev-vdW-DF2's also tested for a magnet, and the other methods have spin only where it found one. Wavenumbers are with the slab held still, so by the reduced mass the stretch of a bond to one of its atoms is too low, by up to about half where that atom is much the lighter. Reactants and products are each at their lowest found, and apart, from runs that aren't among those timed here. Atoms count as bonded within 1.22 times the sum of their covalent radii plus 0.1 Å, and hollows of different stacking aren't told apart.", "search": "The learned potential PET-MAD began 18 scans and 40 guesses with the bonds half made, and refined the lowest, which it also tried at 24 other places. Another learned potential climbed from 32 copies of the lowest tops. DFT tried 4 of the lowest paths, and a lower one may exist. Moves between sites and conformers are taken to be faster than the step. One calculator jumped between all these structures, which is the likely cause of any warning on its trajectory's energy.", "known_errors": ["Against 15 barriers of small molecules on Ru, Rh, Ir and NiAl, derived from measurements (three are those of functionals that match molecular beams, one of them RPBE), the mean absolute error was 0.41 eV (46% of the mean size) in rev-vdW-DF2, 0.50 (55%) in r²SCAN+rVV10, 0.35 (39%) in optB88-vdW and 0.16 (18%) in RPBE. On average rev-vdW-DF2 put the 7 from the gas 0.56 eV (77%) too low, the 5 splittings on the surface 0.29 eV (31%) too low and the 3 recombinations 0.28 eV (22%) too high. In rev-vdW-DF2, 29 differences between them of over 0.2 eV (0.87 on average) were 58% off, and 86% had the right sign. So rev-vdW-DF2 missed our pass mark (0.2 eV and 25%, with differences under 50% off and 85% right in sign). RPBE met it. Trends between faces are barely tested. No measured case had a halogen, a precursor or a large ligand, or was on Mo or a silicide.", "In all 26 whole reactions that were checked against tabulated enthalpies (of metal halides, carbonyls and RuO₄), all four methods put the way from the gaseous precursor to the film too far uphill, by a mean 1.6 to 1.9 eV a molecule (47% to 57% of the mean size). Their spread doesn't show this error, and how it's shared among the steps is unknown.", "A random 162 steps were searched again on PET-MAD alone, about three times as hard and from another seed. In rev-vdW-DF2 its top was over 0.1 eV lower (about 14% of a typical barrier) in 24, and that much higher in 11. Only 10 of the lower ones were converged saddles that lead to the products, and those were at most 0.5 eV lower.", "As a test of the program alone, VASP made r²SCAN+rVV10 single points on the same structures for 1099 steps of smaller fragments without spin. Its barriers differed from our DFT code's by a mean 0.004 eV (0.6% of their mean size), and by at most 0.03."], "outcome": "The top is a saddle that was converged on DFT's forces, with a negative curvature along its mode. DFT relaxations from its two sides gave the structures before and after it. Those could stop at 0.05 eV/Å, so either may be a shelf and no true minimum.", "top_above_the_reactants_eV": {"rev-vdW-DF2": 0.93, "r²SCAN+rVV10": 1.05, "optB88-vdW": 0.9, "RPBE": 0.94, "range": "0.15 eV, 16% of their mean size (0.15 eV without RPBE)"}, "reaction_energy_eV": {"rev-vdW-DF2": 0.49, "r²SCAN+rVV10": 0.53, "optB88-vdW": 0.5, "RPBE": 0.47, "range": "0.06 eV, 12% of their mean size (0.04 eV without RPBE)", "signs": "agree"}, "rates": {"about": "By transition-state theory, at kT/h over the highest in free energy of the top and the two sides, with no tunnelling, diffusion or count of equivalent paths. Where two fragments meet, a constant is per site, and is to be multiplied by both coverages. The adsorbate's atoms vibrate harmonically on a rigid slab, with imaginary modes and those under 50 cm⁻¹ raised to that, which understates the entropy of what is loosely bound.", "°C": [200, 300, 400], "forward": {"rev-vdW-DF2_zero_point_change_to_the_top_eV": -0.03, "rev-vdW-DF2_prefactor_over_the_top_at_300_°C_per_s": "9.7e+11", "log10_rate_constant_per_s": {"rev-vdW-DF2": [2.3, 4.0, 5.2], "r²SCAN+rVV10": [1.0, 3.0, 4.3], "optB88-vdW": [2.7, 4.3, 5.5], "RPBE": [2.3, 4.0, 5.2], "range": [1.7, 1.3, 1.2], "range_without_RPBE": [1.7, 1.3, 1.2]}}, "backward": {"rev-vdW-DF2_zero_point_change_to_the_top_eV": -0.01, "rev-vdW-DF2_prefactor_over_the_top_at_300_°C_per_s": "1.6e+12", "log10_rate_constant_per_s": {"rev-vdW-DF2": [7.5, 8.4, 9.0], "r²SCAN+rVV10": [6.7, 7.7, 8.4], "optB88-vdW": [8.0, 8.8, 9.3], "RPBE": [7.3, 8.2, 8.8], "range": [1.3, 1.1, 0.9], "range_without_RPBE": [1.3, 1.1, 0.9]}}}, "in_rev-vdW-DF2": {"apart": {"Ti(CH3CH(CH3)O)3*": "Ti to 4 Al and 1 Ti; O to 1 Al (×2)", "Ti(CH3CH(CH3)O)2*": "Ti to 4 Al and 1 Ti; O to 1 Al (×2)", "CH3CH(CH3)O*": "O to 2 Al"}, "along_the_path": {"before": {"eV_against_the_top_on_the_structures_mesh": -0.69, "parting_Ti1–O34_Å": 1.97, "bonded": "Ti to 4 Al and 1 Ti; O to 1 Al (×3)"}, "top": {"eV_against_the_top_on_the_structures_mesh": 0.0, "parting_Ti1–O34_Å": 3.06, "bonded": "Ti to 4 Al and 1 Ti; O to 1 Al (×3)"}, "after": {"eV_against_the_top_on_the_structures_mesh": -0.35, "parting_Ti1–O34_Å": 3.75, "bonded": "Ti to 4 Al and 1 Ti; O to 1 Al (×2); O to 2 Al"}}, "at_the_top": {"bonds_to_the_slab_Å": {"Ti1–Ti(s)": [2.61], "Ti1–Al(s)": [2.8, 2.83, 2.83, 2.85], "O12–Al(s)": [1.91], "O23–Al(s)": [1.92], "O34–Al(s)": [1.83]}, "own_bonds_Å": {"C2–C6": 1.52, "C6–C8": 1.52, "Ti1–O12": 1.97, "C6–O12": 1.45, "C13–C17": 1.52, "C17–C19": 1.52, "Ti1–O23": 1.99, "C17–O23": 1.45, "C24–C28": 1.52, "C28–C30": 1.52, "C28–O34": 1.44}, "bader_charge_e": -1.45, "bader_charges_e": {"Ti1": 1.08, "C2": 0.02, "C6": 0.48, "C8": 0.02, "O12": -1.33, "C13": 0.02, "C17": 0.46, "C19": 0.0, "O23": -1.31, "C24": 0.02, "C28": 0.49, "C30": 0.02, "O34": -1.34}, "work_function_eV": {"clean": 4.27, "with_it": 3.51}, "d_band_centre_of_the_bonded_atoms_when_clean_eV": 1.13, "moment_of_the_cell_μB": 0.47, "largest_move_of_a_slab_atom_Å": 0.18, "wavenumbers_cm-1": "115i 48 56 59 65 67 73 78 91 96 109 130 145 153 162 175 209 227 227 231 240 246 261 282 289 297 356 390 393 408 434 445 505 511 525 543 811 813 829 899 902 907 908 913 917 917 927 929 1085 1090 1094 1125 1127 1129 1147 1151 1153 1308 1316 1318 1320 1322 1329 1343 1346 1349 1358 1364 1366 1422 1424 1425 1428 1429 1430 1436 1439 1442 1446 1450 1452 2826 2843 2873 2901 2924 2928 2934 2938 2941 2974 2989 2991 2999 3005 3006 3007 3008 3009 3013 3021 3029", "structure_Å": "Ti1 0.00 0.00 1.33; C2 -2.34 0.55 4.02; H3 -2.43 1.52 3.51; H4 -3.03 0.54 4.88; H5 -1.31 0.44 4.40; C6 -2.68 -0.57 3.05; H7 -3.72 -0.44 2.69; C8 -2.53 -1.96 3.65; H9 -1.50 -2.12 4.01; H10 -3.22 -2.09 4.49; H11 -2.75 -2.73 2.89; O12 -1.83 -0.46 1.88; C13 3.59 0.61 3.60; H14 4.24 1.11 2.86; H15 3.07 1.38 4.19; H16 4.24 0.03 4.28; C17 2.61 -0.32 2.91; H18 3.17 -1.10 2.35; C19 1.65 -1.00 3.87; H20 1.05 -0.26 4.42; H21 2.20 -1.61 4.60; H22 0.97 -1.68 3.33; O23 1.84 0.43 1.93; C24 -1.26 4.45 3.53; H25 -0.91 5.25 4.21; H26 -1.68 3.64 4.13; H27 -2.06 4.88 2.91; C28 -0.11 3.95 2.67; H29 0.28 4.81 2.08; C30 1.03 3.38 3.49; H31 1.42 4.13 4.20; H32 0.69 2.50 4.07; H33 1.86 3.07 2.84; O34 -0.61 2.97 1.74; Ti(s) 0.04 0.07 -1.28; Al(s) -0.05 -2.50 0.00; Al(s) -2.36 -0.87 0.10; Al(s) 0.11 2.58 0.11; Al(s) 2.41 0.89 0.15"}}, "notes": ["Whatever has over nine atoms other than H is in a wider cell than the rest. Each energy is taken against its own cell's clean slab."], "doubts": ["Some of these results are doubtful; see the notes after them."], "notes_on_the_results": {"doubts": ["Ti(CH3CH(CH3)O)2* has a moment, but r²SCAN+rVV10 would make the whole slab a magnet. So that method ran without spin, and its energy includes rev-vdW-DF2's change with spin, of -0.01 eV.", "Ti(CH3CH(CH3)O)2* has a moment in RPBE that differs from rev-vdW-DF2's by over 2 μB, so that energy may include the slab's own magnetism.", "The top has a moment, but r²SCAN+rVV10 would make the whole slab a magnet. So that method ran without spin, and its energy includes rev-vdW-DF2's change with spin, of -0.05 eV.", "The top has a moment in RPBE that differs from rev-vdW-DF2's by over 2 μB, so that energy may include the slab's own magnetism.", "The top had the program's warning on its electronic state: unconfirmed state."]}, "run_times": ["a search for a fragment's poses with the learned potential PET-MAD (146 atoms): 1,660 s on 16 vCPUs (AMD EPYC).", "a search for a step's saddles with the learned potential PET-MAD (146 atoms): 1,831 s on 16 vCPUs (Intel Xeon).", "rev-vdW-DF2 search for a saddle and its ends in our DFT code, with the learned potential PET-MAD choosing the steps, 2 runs (146 atoms): 3,769 to 3,914 s each on 16 vCPUs (Intel Xeon).", "rev-vdW-DF2 relaxation of a slab in our DFT code (112 atoms): 58 s on 16 vCPUs (AMD EPYC).", "rev-vdW-DF2 single point on a slab in our DFT code, with a search for lower electronic states, 4 runs (112 to 146 atoms): 32 to 620 s each on 16 vCPUs (AMD EPYC, Intel Xeon).", "r²SCAN+rVV10 single point on a slab in our DFT code, with a search for lower electronic states, 2 runs (112 to 146 atoms): 96 to 244 s each on 16 vCPUs (AMD EPYC, Intel Xeon).", "optB88-vdW single point on a slab in our DFT code, with a search for lower electronic states, 2 runs (112 to 146 atoms): 53 to 1,865 s each on 16 vCPUs (AMD EPYC, Intel Xeon).", "RPBE single point on a slab in our DFT code, with a search for lower electronic states, 2 runs (112 to 146 atoms): 35 to 945 s each on 16 vCPUs (AMD EPYC).", "searches for saddles and their ends with a learned potential, and not DFT (146 atoms): 28 s on one shared H100.", "rev-vdW-DF2 force constants of an adsorbate by finite differences in our DFT code, 6 runs (146 atoms): 1,598 to 4,724 s each on 16 vCPUs (AMD EPYC, Intel Xeon)."]}